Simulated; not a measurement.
{"formula": "Ca2Pb", "space_group": "Pnma", "property": "lattice thermal conductivity", "of": {"temperature_K": 300}, "method": {"name": "the phonons' Boltzmann equation with three-phonon, four-phonon and isotope scattering, and wave-like tunnelling between branches, on forces from r²SCAN", "program": "The DFT code, phono3py 4.13 and FourPhonon 1.3, with our own scripts for the force constants", "known_error": "In our test of r²SCAN near 300 K on 44 crystals that are bonded in three dimensions, it lay typically 13% above single crystals' measured values and 50% above polycrystals', and one in ten was off by a factor of 2."}, "notes": ["The conductivity is a mean over directions, for the perfect lattice as it is at 0 K, whether or not that survives to this temperature.", "The force constants were fitted to the forces in 118 randomly displaced supercells, with Born charges found by perturbation theory with r²SCAN.", "The strongest bonds set the cubic forces' share, which says little of a loosely held atom.", "The carriers' medians are weighted by the heat that each mode carries, and that of the free path needn't be the product of the other two. These medians follow whichever modes still carry the heat, so more scattering can raise them.", "Branches are counted from the lowest at each wavevector.", "The phonons' mesh has 637 wavevectors, and a listed mode's share of the heat is that of all its equivalent wavevectors together. The modes nearest Γ also stand for the longer waves that the mesh misses, so their shares, and those of the lowest frequencies, depend on the mesh.", "Tunnelling between branches is in the conductivity, and is left out of the shares of the heat and of the medians.", "An element's sites are numbered in the order in which the structure lists them.", "Wavevectors q are in the reciprocal axes of the conventional cell.", "The vibrations are calculated without spin–orbit coupling, which can shift them with such heavy atoms.", "The remaining notes are on the crystal's structure and ground state.", "The ground state's two gaps alone don't show whether spin–orbit coupling has inverted the bands.", "Without spin–orbit coupling, the gap in r²SCAN of a compound of Pb, Bi or Po can be far wider than the real one, as it is in PbTe and Bi₂Te₃.", "With spin–orbit coupling a gap in r²SCAN is usually too narrow, unless the bands are inverted, so it needn't be nearer the real one than the gap without."], "structure": {"cell": {"a": 7.991, "b": 5.111, "c": 9.581}, "sites": [["Ca", "4c", 0.021, 0.25, 0.184], ["Ca", "4c", 0.1575, 0.25, 0.5717], ["Pb", "4c", 0.2507, 0.25, 0.8928]], "relaxed_in": "r²SCAN", "starting_structure": "a calculated one from the Materials Project"}, "values": {"conductivity_W_per_m_K": 1.3, "conductivity_by_axis_W_per_m_K": {"a": 1.1, "b": 1.5, "c": 1.2}, "isotopically_pure_conductivity_W_per_m_K": 1.3, "conductivity_in_100_nm_grains_W_per_m_K": 0.93, "conductivity_by_axis_within_one_100_nm_grain_W_per_m_K": {"a": 0.84, "b": 1.1, "c": 0.84}, "frequency_below_which_heat_is_carried_in_100_nm_grains_cm-1": {"50%": 36, "90%": 126}, "percent_of_heat_by_the_lowest_three_branches_in_100_nm_grains": 65, "lattice_thermal_diffusivity_mm2_per_s": 1.0, "isochoric_heat_capacity_MJ_per_m3_K": 1.23, "heat_carriers": {"median_free_path_nm": 25, "median_speed_km_per_s": 1.7, "median_lifetime_ps": 14, "percent_of_heat_capacity_that_carries_half_the_heat": 0.93}, "frequency_below_which_heat_is_carried_cm-1": {"50%": 28, "90%": 99}, "percent_of_heat_by_frequency_cm-1": {"0 to 20": 28, "20 to 40": 40, "40 to 60": 15, "60 to 80": 6, "80 to 100": 1, "100 to 120": 2, "120 to 140": 2, "140 to 160": 1, "over 160": 4}, "percent_of_heat_by_branch": {"1": 24, "2": 21, "3": 29, "4": 3, "5": 3, "6": 2, "7 to 36": 18}, "modes_that_carry_the_most_heat": [{"branch": 3, "at": "q = (0, 1/13, 0)", "equivalent_wavevectors": 2, "frequency_cm-1": 17, "speed_km_per_s": 3.4, "lifetime_ps": 79, "percent_of_heat": 4.3}, {"branch": 3, "at": "q = (0, 0, 1/7)", "equivalent_wavevectors": 2, "frequency_cm-1": 17, "speed_km_per_s": 3.4, "lifetime_ps": 78, "percent_of_heat": 4.3}, {"branch": 3, "at": "q = (0, 1/13, 1/7)", "equivalent_wavevectors": 4, "frequency_cm-1": 25, "speed_km_per_s": 3.3, "lifetime_ps": 30, "percent_of_heat": 2.8}, {"branch": 3, "at": "q = (1/7, 0, 1/7)", "equivalent_wavevectors": 4, "frequency_cm-1": 24, "speed_km_per_s": 2.9, "lifetime_ps": 34, "percent_of_heat": 2.7}, {"branch": 3, "at": "q = (1/7, 1/13, 1/7)", "equivalent_wavevectors": 8, "frequency_cm-1": 31, "speed_km_per_s": 3.0, "lifetime_ps": 17, "percent_of_heat": 2.6}, {"branch": 3, "at": "q = (1/7, 1/13, 0)", "equivalent_wavevectors": 4, "frequency_cm-1": 27, "speed_km_per_s": 3.3, "lifetime_ps": 18, "percent_of_heat": 1.9}, {"branch": 1, "at": "q = (0, 1/13, 1/7)", "equivalent_wavevectors": 4, "frequency_cm-1": 13, "speed_km_per_s": 1.8, "lifetime_ps": 64, "percent_of_heat": 1.8}, {"branch": 2, "at": "q = (1/7, 1/13, 1/7)", "equivalent_wavevectors": 8, "frequency_cm-1": 18, "speed_km_per_s": 1.9, "lifetime_ps": 28, "percent_of_heat": 1.6}], "heat_capacity_weighted_anharmonic_linewidth_percent_of_frequency": 2.7, "cubic_forces_at_classical_thermal_displacements_percent_of_harmonic": 19, "four_phonon_percent_of_heat_carrying_phonons_scattering": 7, "tunnelling_percent_of_conductivity": 8}, "ground_state": {"method": "r²SCAN", "program": "dft", "energy_above_hull_meV_per_atom": 0, "magnetic_order": "none"}, "notes_on_the_results": {"notes": ["The conductivity would be 7% higher without four-phonon scattering, and unchanged in the relaxation-time approximation.", "Our own correction for the longest sound waves, which phono3py's mesh samples poorly, gives 12% of the conductivity.", "The grains' walls are taken to scatter every phonon. The conductivity in grains includes 0.10 W/(m K) of tunnelling, which was calculated again with the walls' scattering added to the modes' widths. The values by axis within one grain include tunnelling.", "Tunnelling isn't calculated again for the mean values without four-phonon scattering and with one isotope of each element, but is held at 0.10 W/(m K).", "By the fitted force constants, the lowest optical mode at Γ is 46 cm⁻¹, moving the atoms mostly along b, with 89% of its kinetic energy on Pb and 11% on Ca; and the lowest mode of the waves that double the cell, at q = (1/2, 0, 0), is 30 cm⁻¹, with 79% of its kinetic energy on Pb and 21% on Ca (13% on Ca2). Under 40 cm⁻¹ the fit can be off by tens of cm⁻¹, and can hide a weak instability. A mode can be low because its atoms are heavy, so these shares needn't show which atom is held most loosely.", "A separate calculation of its harmonic spectrum, by frozen waves, found no imaginary mode at its own wavevectors."]}, "run_times": {"this_property": ["Drawing of randomly displaced supercells: 1 s on 4 vCPUs (AMD EPYC).", "r²SCAN single point, 122 runs: from 17 s (36 atoms, 18 k-points) to 2.7 min (60 atoms, 40 k-points) on 16 vCPUs, summing to 81 min.", "r²SCAN DFPT permittivity and Born charges with their ground state (12 atoms, 108 k-points, further k-points of its own for the field's response): 94 s on 16 vCPUs (AMD EPYC).", "phono3py and FourPhonon, phonon Boltzmann transport with three-phonon scattering and randomly sampled four-phonon processes, after a fit of force constants to given forces (12 atoms, 637 three-phonon q-points): 3.3 min on 16 vCPUs (AMD EPYC).", "Together these used 23 vCPU-hours."]}}